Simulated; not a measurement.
{"formula": "BN", "space_group": "P6_3/mmc", "property": "a dopant's or impurity's charge states, levels and formation energy", "of": {"defect": "As on N's site"}, "series": ["Guests on N's site in BN (P6_3/mmc)", "As on N's site in different crystals"], "results": {"r²SCAN+rVV10": {"method": {"name": "r²SCAN+rVV10 supercell at one k-point, searched from several starting structures in PBEsol, corrected for its size, and set against HSE06's band edges, with the energies of the states that are stable or nearly so from a larger supercell of 200 atoms", "program": "VASP 6.6.1 for the supercells and the alignment of the band edges, and our DFT code for the host's permittivities, gap in HSE06 and competing phases, with our own scripts for the search, the relaxations and the size correction", "known_error": "As it's run here, against 16 measured levels of s and p elements on a site (12 in Si or Ge), this method was 0.09 eV off on average, or 7% of the gap (34% at worst), where guessing mid-gap is 31% off. That passed our mark. It gave no value for 2 more. The tests of the method as it's run here weren't blind: the calculation, and our rules for which values count, were refined after results on those cases had been seen, though nothing was fitted to them. Localised holes have come out as much as 0.8 eV too deep, which for Zn in Ga₂O₃ was 108% of the measured depth. Formation energies were checked only for 8 interstitial 3d metals in Si, and were 0.43 eV (16%) from measured ones on average, and mostly too low.", "formation_energies": "They are VASP's, all lowered by 0.14 eV, which is our DFT code's difference from it on single points at a charge of 0, each with its own elements. That is because VASP's PAW files here are lighter."}, "values": {"host_band_gap_in_HSE06_eV": 5.51, "stable_charges": [1, 0, -1], "transition_levels": [{"charges": "+1/0", "rests_on": "the carrier's orbital in the distorted cell without it, which avoids self-interaction", "above_valence_band_eV": 0.81, "below_conduction_band_eV": 4.71, "kind": "hole localised at the defect"}, {"charges": "0/-1", "above_valence_band_eV": 4.94, "below_conduction_band_eV": 0.57}], "formation_energy_with_fermi_level_at_valence_band_top_eV": {"+1": 3.4, "0": 4.21, "-1": 9.15, "-2": 14.69}, "formation_energy_with_fermi_level_in_mid_gap_eV": 4.21, "growth_for_these_energies": {"favours_the_defect": "most", "chemical_potentials_from_elements_at_0_K_eV": {"As": 0.0, "N": -2.56}, "in_equilibrium_with": ["elemental As", "solid B₆As from the Materials Project"]}, "unpaired_electrons": {"+1": 1, "0": 0, "-1": 1}}, "bader_charges": {"method": "Bader's partition of r²SCAN+rVV10's density in our DFT code, on VASP's structures and spins, in units of e. They are usually much smaller than formal charges.", "by_the_cell's_charge": {"0": {"guest": -0.37, "atom_that_it_replaces": -2.31, "nearest_neighbours": [{"element": "B", "count": 3, "mean_charge": 1.68, "in_the_perfect_crystal": 2.31}]}, "−1": {"guest": -0.41, "atom_that_it_replaces": -2.31, "nearest_neighbours": [{"element": "B", "count": 4, "mean_charge": 1.71, "in_the_perfect_crystal": 2.31}]}}}, "second_code": {"method": "Our DFT code repeated the stable states in r²SCAN+rVV10 as single points on VASP's structures and spins, with its own PAW files and its own energies of the elements. It then searched each for a lower electronic state, with the spin free and the atoms held. The structures, the band edges, any change in a larger supercell and any hydrogen-like estimate are taken from the first calculation, so those aren't checked. For a localised carrier only the closed shell at its structure was repeated, since its energy is taken from that.", "levels_above_valence_band": {"(+1/0)": {"VASP_eV": 0.81, "dft_eV": 0.81, "difference_as_percent_of_the_gap": 0.0}, "(0/−1)": {"VASP_eV": 4.94, "dft_eV": 4.92, "difference_as_percent_of_the_gap": -0.5}}, "formation_energy_from_the_elements_in_mid_gap": {"VASP_eV": 6.91, "dft_eV": 6.77, "difference_as_percent": -2.0}, "search_by_charge": {"0": "It found no state more than 0.05 eV lower.", "−1": "It found no state more than 0.05 eV lower."}}, "g0w0": {"method": "Our DFT code ran G₀W₀ from r²SCAN, without spin–orbit coupling, on the host's own cell, with a k-mesh of 6×6×2, and on the defect's closed shells, with the supercell's 96 sites and one k-point. A closed shell's quasiparticle gives the level with the atoms held, and our own code corrects that for the cell's size, taking its charge as a point. VASP's energy of the relaxation that follows is added where an electron leaves, and subtracted where one arrives. A level that takes several electrons at once is the mean of its steps. These levels weren't converged in the cell's size or checked against measurements, and a d or f level can depend strongly on the functional from which G₀W₀ starts.", "host's_gap_eV": 6.34, "levels": {"(0/−1)": {"r²SCAN+rVV10's_level_as_percent_of_HSE06's_gap": 90, "G₀W₀'s_level_above_its_valence_band_eV": 5.46, "as_percent_of_its_gap": 86, "steps": [{"from_charge": 0, "to_charge": -1, "G₀W₀'s_level_with_the_atoms_held_eV": 6.04, "r²SCAN+rVV10's_relaxation_energy_eV": 0.55, "change_in_a_larger_supercell_eV": -0.04}]}}}}, "HSE06": {"method": {"name": "HSE06 supercell at one k-point, with the atoms relaxed from where r²SCAN+rVV10 left them after a search in PBEsol, and corrected for its size, with r²SCAN+rVV10's changes of energy in a larger supercell of 200 atoms", "program": "Our DFT code, after the semilocal runs in VASP 6.6.1, with our own scripts for the search, the relaxations and the size correction", "known_error": "As it's run here, against 18 measured levels of s and p elements on a site (13 in Si or Ge), this method was 0.08 eV off on average, or 9% of the gap (36% at worst), and mostly too high, where guessing mid-gap is 32% off. That passed our mark. The tests of the method as it's run here weren't blind: the calculation, and our rules for which values count, were refined after results on those cases had been seen, though nothing was fitted to them. It usually binds a localised hole less deeply than the study in r²SCAN does."}, "values": {"host_band_gap_eV": 5.51, "stable_charges": [1, 0, -1], "transition_levels": [{"charges": "+1/0", "above_valence_band_eV": 0.6, "below_conduction_band_eV": 4.91}, {"charges": "0/-1", "above_valence_band_eV": 4.98, "below_conduction_band_eV": 0.53}], "capture_of_a_carrier": {"charge_before": 1, "captures": "electron", "zero_phonon_line_eV": 4.91, "relaxation_energy_eV": 0.56, "mean_phonon_energy_meV": 105, "huang_rhys_factor": null, "classical_barrier_to_nonradiative_capture_eV": 8.47, "emission_peak_if_radiative_eV": 4.35, "emission_width_at_300_K_eV": 0.58}}}, "DD-RSH-CAM": {"method": {"name": "DD-RSH-CAM supercell at one k-point, with the atoms relaxed from where r²SCAN+rVV10 left them after a search in PBEsol, and corrected for its size, with r²SCAN+rVV10's changes of energy in a larger supercell of 200 atoms", "program": "Our DFT code, after the semilocal runs in VASP 6.6.1, with our own scripts for the search, the relaxations and the size correction", "known_error": "As it's run here, against 16 measured levels of s and p elements on a site (13 in Si or Ge), this method was 0.10 eV off on average, or 10% of the gap (42% at worst), and mostly too high, where guessing mid-gap is 31% off. That passed our mark. It gave no value for 2 more. The tests of the method as it's run here weren't blind: the calculation, and our rules for which values count, were refined after results on those cases had been seen, though nothing was fitted to them. Localised holes have come out over 1 eV too deep, which for Li in MgO is over 150% of the measured depth."}, "values": {"host_band_gap_eV": 6.73, "stable_charges": [2, 1, 0, -1, -2], "transition_levels": [{"charges": "+2/+1", "above_valence_band_eV": 0.03, "below_conduction_band_eV": 6.7}, {"charges": "+1/0", "above_valence_band_eV": 1.26, "below_conduction_band_eV": 5.47}, {"charges": "0/-1", "above_valence_band_eV": 5.81, "below_conduction_band_eV": 0.92}, {"charges": "-1/-2", "above_valence_band_eV": 6.41, "below_conduction_band_eV": 0.32}], "capture_of_a_carrier": {"charge_before": 1, "captures": "electron", "zero_phonon_line_eV": 5.47, "relaxation_energy_eV": 0.59, "mean_phonon_energy_meV": 111, "huang_rhys_factor": null, "classical_barrier_to_nonradiative_capture_eV": 10.14, "emission_peak_if_radiative_eV": 4.88, "emission_width_at_300_K_eV": 0.61}}}}, "agreement": "The functionals r²SCAN+rVV10, HSE06 and DD-RSH-CAM agree that this defect can turn positive (a donor level) or negative (an acceptor level), but not on its charges: in r²SCAN+rVV10 and HSE06 it is stable at a charge of +1, 0 and −1; in DD-RSH-CAM at +2, +1, 0, −1 and −2. A level counts here however deep it is, and needn't dope the crystal. Of the levels that can be compared, (+1/0) differs most: r²SCAN+rVV10, HSE06 and DD-RSH-CAM put it 15%, 11% and 19% of the way up their gaps, and differ by 8% of the gap. These results aren't independent: the hybrids start from r²SCAN+rVV10's structures and spins, or from each other's, and try no other charge, and r²SCAN+rVV10 takes HSE06's band edges.", "formation_energy_from_the_elements_in_mid_gap": {"about": "The guest comes from its element at 0 K, and any atom that it replaces returns to its own, so no compound limits their chemical potentials. The Fermi level is in the middle of HSE06's gap, and each method has its own lowest charge there. The elements have r²SCAN's structures and magnetic orders in each method, but for weak moments and moves worth under 0.05 eV, and any change that r²SCAN found in a larger supercell is added in each. Unless it's noted otherwise, the r²SCAN and rev-vdW-DF2 values are VASP's, shifted by our DFT code's difference from it on single points in r²SCAN. The HSE06 value comes from the same code and supercells as its levels, with no dispersion forces. The rev-vdW-DF2 value comes from single points in VASP on r²SCAN's structures and spins, at each charge within 0.5 eV of the lowest in r²SCAN. HSE06's and rev-vdW-DF2's formation energies haven't been checked against measurements.", "r²SCAN+rVV10": {"program": "VASP, shifted towards our DFT code", "charge": 0, "energy_eV": 6.77}, "HSE06": {"program": "our DFT code", "charge": 0, "energy_eV": 6.79, "by_charge_with_fermi_level_at_valence_band_top_eV": {"+1": 6.19, "0": 6.79, "−1": 11.77}}, "rev-vdW-DF2": {"program": "VASP, shifted towards our DFT code", "charge": 0, "energy_eV": 6.67}, "agreement": {"on_the_sign": "they agree", "spread_eV": 0.12, "spread_as_percent_of_the_mean_size": 2}}, "explaining_quantities": {"about": "These are for the first supercell, and the charges that came out stable, except those whose energy is only an estimate. Each functional relaxes from the last one's structure, and stops once it's predicted to gain under 8 meV more (16 in r²SCAN, after its first step), so distances may be a few hundredths of an Å off its own minimum, or still the last one's. One k-point can split bonds that should be equal, by as much as 6% for a soft centre in a narrow gap, and so a splitting of that size doesn't show a real distortion. A guest's move off its site may be false too. Orbitals are Kohn–Sham ones at the supercell's one k-point, which misses the band edges, and count from that functional's own valence-band top with no correction for the cell's charge, so they aren't transition levels. The nearest atoms needn't all be bonded.", "host_band_edges_on_r²SCAN+rVV10's_structure_with_the_mean_potentials_aligned": {"r²SCAN+rVV10": {"valence_band_top_eV": 0.0, "conduction_band_bottom_eV": 4.76}, "HSE06": {"valence_band_top_eV": -0.55, "conduction_band_bottom_eV": 4.96}}, "host_static_permittivity_in_r²SCAN_principal_values": [3.2, 6.3, 6.3], "r²SCAN+rVV10": {"moments_and_shares": "within VASP's atomic spheres", "nearest_atoms_of_the_replaced_atom_Å": {"B": [1.44, 1.44, 1.44]}, "by_charge": {"+1": {"nearest_atoms_Å": {"B": [1.92, 1.93, 1.94]}, "guest_off_its_site_Å": 1.13, "largest_move_of_a_host_atom_Å": 0.38, "percent_of_the_trapped_carrier_on_the_guest": 43}, "0": {"nearest_atoms_Å": {"B": [1.9, 1.91, 1.91]}, "guest_off_its_site_Å": 1.06, "largest_move_of_a_host_atom_Å": 0.44, "the_cell's_moment_μB": 0, "highest_filled_orbital": {"eV": 0.33, "percent_on_the_guest": 38}, "lowest_empty_orbital": {"eV": 4.49, "percent_on_the_guest": 10}}, "-1": {"nearest_atoms_Å": {"B": [1.93, 1.93, 1.93, 2.28]}, "guest_off_its_site_Å": 1.2, "largest_move_of_a_host_atom_Å": 0.43, "the_cell's_moment_μB": 1, "moment_on_the_guest_μB": 0.01, "highest_filled_orbital": {"eV": 3.75, "percent_on_the_guest": 10}, "lowest_empty_orbital": {"eV": 4.39, "percent_on_the_guest": 9}}}}, "HSE06": {"moments_and_shares": "Hirshfeld's and Voronoi's, in our DFT code", "nearest_atoms_of_the_replaced_atom_Å": {"B": [1.44, 1.44, 1.44]}, "by_charge": {"+1": {"nearest_atoms_Å": {"B": [1.91, 1.92, 1.92]}, "guest_off_its_site_Å": 1.1, "largest_move_of_a_host_atom_Å": 0.32, "the_cell's_moment_μB": 1, "moment_on_the_guest_μB": 0.42, "highest_filled_orbital": {"eV": 0.03, "percent_on_the_guest": 22}, "lowest_empty_orbital": {"eV": 1.44, "percent_on_the_guest": 36}}, "0": {"nearest_atoms_Å": {"B": [1.9, 1.9, 1.91]}, "guest_off_its_site_Å": 1.05, "largest_move_of_a_host_atom_Å": 0.37, "the_cell's_moment_μB": 0, "highest_filled_orbital": {"eV": 0.55, "percent_on_the_guest": 34}, "lowest_empty_orbital": {"eV": 5.23, "percent_on_the_guest": 7}}, "-1": {"nearest_atoms_Å": {"B": [1.92, 1.92, 1.93, 2.21]}, "guest_off_its_site_Å": 1.19, "largest_move_of_a_host_atom_Å": 0.36, "the_cell's_moment_μB": 1, "moment_on_the_guest_μB": 0.09, "highest_filled_orbital": {"eV": 4.15, "percent_on_the_guest": 6}, "lowest_empty_orbital": {"eV": 5.1, "percent_on_the_guest": 6}}}}, "DD-RSH-CAM": {"moments_and_shares": "Hirshfeld's and Voronoi's, in our DFT code", "nearest_atoms_of_the_replaced_atom_Å": {"B": [1.44, 1.44, 1.44]}, "by_charge": {"+2": {"nearest_atoms_Å": {"B": [1.93, 1.94, 1.94, 2.31]}, "guest_off_its_site_Å": 1.19, "largest_move_of_a_host_atom_Å": 0.49, "the_cell's_moment_μB": 0, "highest_filled_orbital": {"eV": -0.17, "percent_on_the_guest": 0}, "lowest_empty_orbital": {"eV": 2.09, "percent_on_the_guest": 34}}, "+1": {"nearest_atoms_Å": {"B": [1.91, 1.91, 1.92]}, "guest_off_its_site_Å": 1.06, "largest_move_of_a_host_atom_Å": 0.33, "the_cell's_moment_μB": 1, "moment_on_the_guest_μB": 0.46, "highest_filled_orbital": {"eV": 0.05, "percent_on_the_guest": 24}, "lowest_empty_orbital": {"eV": 2.58, "percent_on_the_guest": 38}}, "0": {"nearest_atoms_Å": {"B": [1.9, 1.91, 1.91]}, "guest_off_its_site_Å": 1.02, "largest_move_of_a_host_atom_Å": 0.35, "the_cell's_moment_μB": 0, "highest_filled_orbital": {"eV": 0.75, "percent_on_the_guest": 37}, "lowest_empty_orbital": {"eV": 6.45, "percent_on_the_guest": 6}}, "-1": {"nearest_atoms_Å": {"B": [1.92, 1.92, 1.93, 2.2]}, "guest_off_its_site_Å": 1.17, "largest_move_of_a_host_atom_Å": 0.34, "the_cell's_moment_μB": 1, "moment_on_the_guest_μB": 0.1, "highest_filled_orbital": {"eV": 4.54, "percent_on_the_guest": 7}, "lowest_empty_orbital": {"eV": 6.31, "percent_on_the_guest": 5}}, "-2": {"nearest_atoms_Å": {"B": [1.96, 1.96, 1.96, 2.07]}, "guest_off_its_site_Å": 1.28, "largest_move_of_a_host_atom_Å": 0.39, "the_cell's_moment_μB": 0, "highest_filled_orbital": {"eV": 4.48, "percent_on_the_guest": 8}, "lowest_empty_orbital": {"eV": 7.14, "percent_on_the_guest": 1}}}}}, "structure": {"host": {"relaxed_in": "r²SCAN+rVV10", "relaxed_by": "our DFT code", "cell": {"a": 2.501, "c": 6.529}, "sites": [["B", "2c", "1/3", "2/3", 0.25], ["N", "2d", "1/3", "2/3", 0.75]], "starting_structure": "a measured one from the Crystallography Open Database"}, "defect_in_r²SCAN+rVV10": {"supercell_vectors_Å": [[3.751, -6.497, 6.529], [-7.502, 0.0, 6.529], [-5.001, -8.662, 0.0]], "the_16_nearest_atoms_from_the_guest_by_charge_Å": {"+1": [["B", 1.47, -0.82, -0.92], ["B", -1.44, -0.81, -0.99], ["B", 0.0, 1.71, -0.91], ["B", 0.01, 0.03, 2.51], ["N", 1.3, -2.19, -1.2], ["N", -1.27, -2.18, -1.27], ["N", 2.58, 0.02, -1.16], ["N", -1.25, -0.7, 2.45], ["N", -2.55, 0.03, -1.24], ["N", -1.27, 2.25, -1.18], ["N", 1.28, 2.24, -1.19], ["N", 1.27, -0.7, 2.45], ["N", 0.01, 1.48, 2.48], ["B", 0.01, -2.88, -1.21], ["B", -2.51, 1.48, -1.17], ["B", 2.53, 1.48, -1.16]], "0": [["B", -0.02, 1.61, 1.02], ["B", 1.4, -0.82, 1.01], ["B", -1.41, -0.81, 1.0], ["B", -0.01, -0.01, -2.64], ["N", 1.26, 2.19, 1.29], ["N", 2.55, -0.02, 1.26], ["N", -1.29, 2.2, 1.25], ["N", 1.27, -2.22, 1.24], ["N", -2.57, 0.0, 1.23], ["N", -1.28, -2.21, 1.27], ["N", 1.25, -0.74, -2.63], ["N", -0.01, 1.45, -2.64], ["N", -1.27, -0.74, -2.65], ["B", 2.5, 1.44, 1.23], ["B", -2.53, 1.45, 1.17], ["B", -0.01, -2.91, 1.2]], "-1": [["B", 1.37, -0.78, -1.11], ["B", -1.34, -0.77, -1.16], ["B", 0.01, 1.57, -1.13], ["B", 0.01, 0.0, 2.28], ["N", 1.29, -0.73, 2.47], ["N", -1.26, -0.73, 2.49], ["N", 2.56, 0.01, -1.34], ["N", 1.29, -2.2, -1.37], ["N", -1.24, -2.19, -1.43], ["N", -1.26, 2.21, -1.38], ["N", 0.02, 1.48, 2.49], ["N", -2.53, 0.02, -1.41], ["N", 1.29, 2.19, -1.4], ["B", -2.5, 1.46, -1.34], ["B", 0.02, -2.89, -1.36], ["B", 2.53, 1.45, -1.33]]}}}, "notes": {"on all the methods": ["Charges from +2 to −2 were calculated, in a supercell of 96 atoms whose images lie 9.9 Å apart. There, at one mean-value k-point, away from Γ, VASP relaxed 51 defect structures with PBEsol, and then, with r²SCAN+rVV10, the best at each charge that the defect held. A relaxation stops, often at its first step in the second functional, once it is predicted to gain under 4 meV more in the first or 8 meV in the second (16 after its first step), and that gain is counted. One that runs out of steps may have up to 50 meV left. The size correction (after Kumagai and Oba) uses a static permittivity of 3.2 to 6.3 by axis. Of the structures in PBEsol, 32 began from random distortions, at charges of +1, 0, −1 and −2. Where PBEsol left other forms near the best there, the lowest few were relaxed in r²SCAN+rVV10 too. Last, three in PBEsol began from the best structure of a nearby charge. That stage found no clearly lower state that is counted.", "An electron that might trap itself beside it wasn't sought.", "Only the nearest neighbours are listed, so longer bonds may be left out.", "Every value leaves out spin–orbit coupling, which in r²SCAN+rVV10 hardly changes the host's gap.", "The host was relaxed with its symmetry kept. On a coarser k-mesh that both codes took, VASP's gap with the supercell's PAW files differs from our DFT code's in HSE06 by −0.008 eV (−0.1%), and in DD-RSH-CAM by −0.008 eV (−0.1%).", "DD-RSH-CAM's share of exact exchange comes from the electronic permittivity in r²SCAN, and wasn't made self-consistent. Fitted to the screening in the random-phase approximation on r²SCAN's bands, its inverse range is 1.42 Å⁻¹.", "The search can still miss a lower structure. In 91 settled defects of a random sample, twelve further random starting structures at each charge that they held lowered the least energy at some Fermi level by over 0.1 eV in 11, in r²SCAN's first supercell. The median of those falls was 0.4 eV (17% of the gap), and the largest 1.9 eV. Counting unstable charges too, 27 of 424 states fell by over 0.1 eV. This record's values include no such further random structures.", "To scale any error here, 0.1 eV is 1.8% of this crystal's gap in HSE06. The tests and other runs of ours that the methods' notes cite mostly used earlier builds of the programs."], "on r²SCAN+rVV10": ["Aligned by the mean electrostatic potential, HSE06's valence-band top lies 0.55 eV below r²SCAN+rVV10's, and its conduction-band bottom 0.21 eV above r²SCAN+rVV10's, whose gap is 4.76 eV with the supercell's settings. Unless it is said below, a deep level stays put while those edges move, so its depth changes by that edge's shift.", "With r²SCAN+rVV10, VASP also relaxed the states that are stable or nearly so in a larger supercell, of 200 atoms whose images lie 12.5 Å apart, and corrected them likewise. That changed their energies by −0.09 eV at +1, −0.08 eV at +1 with the hole trapped, −0.11 eV at 0, −0.14 eV at −1 and −0.23 eV at −2. The results include those changes, while the structures and the relaxation that follows a capture are the first cell's. Any other charge takes the change of the nearest one that was repeated without a trapped carrier. Counting from the valence-band top, the first cell alone gave (+1/0) at 0.83 eV; (0/−1) at 4.98 eV. A still larger cell might move the formation energy by up to as much again, either way.", "At the level (+1/0) the hole is localised on a single As (one with 3 B neighbours). Its energy is taken from the orbital that it empties, in the distorted cell with that orbital filled, since r²SCAN would spread it out, and moves with the valence-band top from r²SCAN to HSE06.", "At a charge of 0, it has 3 B at 1.91 Å, where N had 3 B at 1.44 Å, and lies 1.1 Å off the site. At a charge of −1, with one unpaired electron and 53% of the atoms' spin on four B, it has 4 B at 1.93 to 2.28 Å, where N had 3 B at 1.44 Å, and lies 1.2 Å off the site. At a charge of +1 the defect has the localised hole. 43% of its orbital is on one As, with 15% in all on two N nearby. The As's 3 bonds to B, of 1.91 Å, lengthen by 0.02 Å. The As moves 1.95 Å relative to those neighbours.", "The following capture's numbers are only for information, and aren't settled, since the carrier is loosely trapped, and in an earlier test in GaN such a one's emission came out 0.8 eV too low, or 23% of its gap. At a charge of +1 the defect can capture an electron from the conduction-band bottom, which frees 4.71 eV. The atoms then move, by 2.0 amu^½ Å in mass-weighted distance, and give 0.56 eV to phonons, so the emission peaks at 4.15 eV. Of that relaxation, 0.13 eV is the correction for the cell's size, mostly for the ions' polarisation beyond it. The motion and its forces are only those within the cell. By the forces that set off that motion, the phonons' mean energy is 105 meV, and so the Huang–Rhys factor is 5.3. That makes the band 0.57 eV wide at half its height in the cold, and 0.58 eV at 300 K. The two states' parabolas cross 7.7 eV up, which is the classical barrier to capture without light. Any error in HSE06's gap passes into these energies.", "Each layer's mean position in its plane was held, since in a supercell one defect can make whole layers slide, as it couldn't in a large crystal.", "N₂ is taken as no richer than at 1000 K and 1 bar, and all else is at 0 K.", "The supercell's shape and volume were held, and the strain around this As reaches its images, so the formation energies may be too high or too low.", "In GaN, two holes that spread as far over their neighbours as this one still came out about 0.2 eV too deep, or 6% of its gap, in the larger supercell. HSE06 often makes so wide a gap too narrow, by a few tenths of an eV or, in the widest, by over 2 eV, so levels may lie further from one edge or both than is given, and one just inside the true gap may be missed. The edges' error also passes into the formation energies of charged states, and of those with a shallow or localised carrier.", "The chemical potentials rest on energies at 0 K in r²SCAN+rVV10, by our DFT code, of the elements, the host and any competing phases, each relaxed within its symmetry and searched for lower magnetic states in small cells. Those phases were picked from lists of known and predicted crystals by earlier calculations and learned potentials' estimates, so one may have been missed. Unmeasured cells that seem to be only the host with a little of the guest weren't counted."], "on HSE06": ["Our DFT code then relaxed the perfect cell and six of the defect's structures in HSE06, on the same lattice but without dispersion forces. The perfect cell's atoms hardly moved. The valence-band top is the perfect cell's highest level, moved by HSE06's step from its k-point to the true top, and the gap of 5.5 eV is HSE06's by our DFT code.", "At each structure's end our DFT code searched for a lower electronic state, with the net spin free. The atoms were held in that search, so it can miss a state that is lower only once they have moved. For the states that count it found none more than 0.03 eV lower.", "With r²SCAN+rVV10, VASP also relaxed the states that are stable or nearly so in a larger supercell, of 200 atoms whose images lie 12.5 Å apart, and corrected them likewise. That changed their energies by −0.08 eV at +1, −0.11 eV at 0, −0.14 eV at −1 and −0.23 eV at −2. HSE06 wasn't run in that cell, and its energies at those charges are given the same changes. Any other charge takes the change of the nearest one that was repeated without a trapped carrier. Where its own hole is spread and not trapped, that state takes the change of the one without it.", "As the Fermi level rises through the gap, the defect's charge goes from +1 to 0, then −1. (+1/0) lies 0.60 eV above the valence-band top and 4.91 eV below the conduction-band bottom. (0/−1) lies 4.98 eV above the valence-band top and 0.53 eV below the conduction-band bottom.", "Counting from the valence-band top, the study from r²SCAN+rVV10's energies, in the same gap, has (+1/0) at 0.81 eV; (0/−1) at 4.94 eV. That study's energy at a charge of +1 isn't plain r²SCAN's, whose self-interaction tends to spread a carrier. The trapped hole's energy is taken from its orbital, as calculated in the same structure without that carrier.", "At a charge of 0, it has 3 B at 1.90 Å, where N had 3 B at 1.44 Å, and lies 1.0 Å off the site. At a charge of +1, with one unpaired electron and 42% of the atoms' spin on one As, it has 3 B at 1.92 Å, where N had 3 B at 1.44 Å, and lies 1.1 Å off the site. At a charge of −1, with one unpaired electron and 51% of the atoms' spin on four B and one As, it has 4 B at 1.92 to 2.21 Å, where N had 3 B at 1.44 Å, and lies 1.2 Å off the site.", "The defect's own relaxation in HSE06 gained 0.06 eV at +2, 0.04 eV at +1, 0.04 eV at 0, 0.04 eV at −1 and 0.04 eV at −2. With self-interaction taken out, the study in r²SCAN traps a hole 0.81 eV from the valence-band top, at a charge of +1. Methods can differ by half an eV or more on such a carrier, even on one structure.", "At a charge of +1 the defect can capture an electron from the conduction-band bottom, which frees 4.91 eV. The atoms then move, by 2.0 amu^½ Å in mass-weighted distance, and give 0.56 eV to phonons, so the emission peaks at 4.35 eV. Of that relaxation, 0.13 eV is the correction for the cell's size, mostly for the ions' polarisation beyond it. The motion and its forces are only those within the cell. By the forces that set off that motion, the phonons' mean energy is 105 meV. That makes the band 0.57 eV wide at half its height in the cold, and 0.58 eV at 300 K. The two states' parabolas cross 8.5 eV up, which is the classical barrier to capture without light. Any error in HSE06's gap passes into these energies. Stiff modes rule the phonons' mean energy, and far softer ones the atoms' motion, so that Huang–Rhys factor can't be trusted. This hybrid's light, as it's calculated here, wasn't checked against measurement.", "Each layer's mean position in its plane was held, since in a supercell one defect can make whole layers slide, as it couldn't in a large crystal.", "HSE06 often makes so wide a gap too narrow, by a few tenths of an eV or, in the widest, by over 2 eV, so levels may lie further from one edge or both than is given, and one just inside the true gap may be missed."], "on DD-RSH-CAM": ["Our DFT code then relaxed the perfect cell and six of the defect's structures in DD-RSH-CAM, on the same lattice but without dispersion forces. The perfect cell's atoms hardly moved. The valence-band top is the perfect cell's highest level, moved by DD-RSH-CAM's step from its k-point to the true top, and the gap of 6.7 eV is DD-RSH-CAM's by our DFT code. DD-RSH-CAM's share of exact exchange falls from 100% at short range to 26% at long range, which is the inverse of the crystal's electronic permittivity, and is half way between at 0.3 Å.", "At each structure's end our DFT code searched for a lower electronic state, with the net spin free. The atoms were held in that search, so it can miss a state that is lower only once they have moved. For the states that count it found none more than 0.03 eV lower.", "With r²SCAN+rVV10, VASP also relaxed the states that are stable or nearly so in a larger supercell, of 200 atoms whose images lie 12.5 Å apart, and corrected them likewise. That changed their energies by −0.08 eV at +1, −0.11 eV at 0, −0.14 eV at −1 and −0.23 eV at −2. DD-RSH-CAM wasn't run in that cell, and its energies at those charges are given the same changes. Any other charge takes the change of the nearest one that was repeated without a trapped carrier. Where its own hole is spread and not trapped, that state takes the change of the one without it.", "As the Fermi level rises through the gap, the defect's charge goes from +2 to +1, then 0, then −1, then −2. (+2/+1) lies 0.03 eV above the valence-band top and 6.70 eV below the conduction-band bottom. (+1/0) lies 1.26 eV above the valence-band top and 5.47 eV below the conduction-band bottom. (0/−1) lies 5.81 eV above the valence-band top and 0.92 eV below the conduction-band bottom. (−1/−2) lies 6.41 eV above the valence-band top and 0.32 eV below the conduction-band bottom.", "Counting from the valence-band top, the study from r²SCAN+rVV10's energies, in HSE06's gap of 5.5 eV, has (+1/0) at 0.81 eV; (0/−1) at 4.94 eV. That puts (+1/0) 4.71 eV and (0/−1) 0.57 eV below HSE06's conduction-band bottom. That study's energy at a charge of +1 isn't plain r²SCAN's, whose self-interaction tends to spread a carrier. The trapped hole's energy is taken from its orbital, as calculated in the same structure without that carrier.", "At a charge of 0, it has 3 B at 1.91 Å, where N had 3 B at 1.44 Å, and lies 1.0 Å off the site. At a charge of +1, with one unpaired electron and 46% of the atoms' spin on one As, it has 3 B at 1.92 Å, where N had 3 B at 1.44 Å, and lies 1.1 Å off the site. At a charge of −1, with one unpaired electron and 52% of the atoms' spin on four B and one As, it has 4 B at 1.92 to 2.20 Å, where N had 3 B at 1.44 Å, and lies 1.2 Å off the site. At a charge of +2, it has 4 B at 1.93 to 2.31 Å, where N had 3 B at 1.44 Å, and lies 1.2 Å off the site. At a charge of −2, it has 4 B at 1.96 to 2.07 Å, where N had 3 B at 1.44 Å, and lies 1.3 Å off the site.", "The defect's own relaxation in DD-RSH-CAM gained 0.13 eV at +2, 0.08 eV at +1, 0.08 eV at 0, 0.08 eV at −1 and 0.07 eV at −2. With self-interaction taken out, the study in r²SCAN traps a hole 0.81 eV from the valence-band top, at a charge of +1. Methods can differ by half an eV or more on such a carrier, even on one structure.", "At a charge of +1 the defect can capture an electron from the conduction-band bottom, which frees 5.47 eV. The atoms then move, by 1.9 amu^½ Å in mass-weighted distance, and give 0.59 eV to phonons, so the emission peaks at 4.88 eV. Of that relaxation, 0.13 eV is the correction for the cell's size, mostly for the ions' polarisation beyond it. The motion and its forces are only those within the cell. By the forces that set off that motion, the phonons' mean energy is 111 meV. That makes the band 0.60 eV wide at half its height in the cold, and 0.61 eV at 300 K. The two states' parabolas cross 10.1 eV up, which is the classical barrier to capture without light. Any error in DD-RSH-CAM's gap passes into these energies. Stiff modes rule the phonons' mean energy, and far softer ones the atoms' motion, so that Huang–Rhys factor can't be trusted. This hybrid's light, as it's calculated here, wasn't checked against measurement.", "Each layer's mean position in its plane was held, since in a supercell one defect can make whole layers slide, as it couldn't in a large crystal. That near the valence-band top, and at so high a charge, (+2/+1) may not lie in the gap at all, given the error of the correction for the cell's size."]}, "run_times": ["HSE06 single point, with a search for lower states, in our DFT code (96 atoms): 127 s on 8 vCPUs (AMD EPYC).", "HSE06 relaxation, with a search for lower states, in our DFT code, 2 runs (96 atoms): 59 to 218 s each on 8 vCPUs (AMD EPYC).", "HSE06 band edges of the host in our DFT code (4 atoms): 4 s on 16 vCPUs (AMD EPYC).", "HSE06 relaxation, with a search for lower states, in our DFT code, 6 runs (96 atoms): 12 to 32 s each on one H200.", "DD-RSH-CAM single point, with a search for lower states, in our DFT code (96 atoms): 214 s on 8 vCPUs (AMD EPYC).", "DD-RSH-CAM relaxation, with a search for lower states, in our DFT code, 2 runs (96 atoms): 92 to 324 s each on 8 vCPUs (AMD EPYC).", "DD-RSH-CAM band edges of the host in our DFT code (4 atoms): 5 s on 16 vCPUs (AMD EPYC).", "DD-RSH-CAM relaxation, with a search for lower states, in our DFT code, 6 runs (96 atoms): 20 to 30 s each on one H200.", "HSE06 single point, with a search for lower states, in our DFT code (96 atoms): 14 s on one H200.", "DD-RSH-CAM single point, with a search for lower states, in our DFT code (96 atoms): 16 s on one H200.", "HSE06 single point of a reference in our DFT code, 2 runs (2 atoms): 8 to 65 s each on 8 vCPUs (AMD EPYC).", "r²SCAN+rVV10 single point, with a search for lower states, in our DFT code, 4 runs (96 atoms): 42 to 111 s each on 8 vCPUs (AMD EPYC).", "r²SCAN+rVV10 single point of a reference in our DFT code, 2 runs (2 atoms): 3 to 17 s each on 8 vCPUs (AMD EPYC, Intel Xeon).", "G₀W₀ of the host in our DFT code (4 atoms): 4 s on 32 vCPUs (AMD EPYC).", "G₀W₀ of a doped supercell in our DFT code (96 atoms): 42 s on 16 vCPUs (AMD EPYC)."]}